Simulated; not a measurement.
{"formula": "ScIrPtGa", "space_group": "Pmmm", "property": "relaxed structure and formation energy", "method": {"name": "r²SCAN", "program": "our DFT code", "known_error": "On alloys and other crystals with few anions or none in our tests, it missed measured formation enthalpies by 0.05 eV per atom and volumes by 1.5% on average. Its competing phases and elements may have used any of our builds. Put on one zero, their energies agreed within 0.13 meV per atom in nine of ten, but about one magnetic run in fifty ended in another state."}, "notes": ["A learned potential took the relaxation's first steps, and DFT finished it. No distortion of lower symmetry was looked for, except any that an order of spins or orbitals brings, so the crystal may be unstable against one.", "The values with spin–orbit coupling rest on a further run, with no atom moved. All the others leave it out. In our tests on six compounds, our DFT code and VASP differed by 0.01 eV per atom on average in the coupling's effect on the formation energy.", "The hull is built from a list of measured and predicted phases of these elements, in the same method. Most of those were relaxed by a learned potential and then loosely by DFT, which in a few left the potential's cell as it was.", "In our tests the cohesive energies of 22 transition metals missed by 0.4 eV per atom on average, and a compound carries its elements' errors in proportion.", "The states at the Fermi level are averaged over about 0.1 eV.", "The formation energy is relative to hcp Sc (ferromagnetic in r²SCAN, unlike the real metal; the moments lower that metal by about 40 meV per Sc atom), fcc Ir, fcc Pt and α-Ga.", "Our list of phases has no other structure of this formula, so none was compared."], "values": {"formation_energy_eV_per_atom": -0.932, "energy_above_hull_meV_per_atom": 61, "cohesive_energy_eV_per_atom": 5.85, "band_gap_eV": 0.0, "states_at_fermi_level_per_eV_per_atom": 0.4, "unenhanced_sommerfeld_coefficient_mJ_per_K2_per_mol_of_atoms": 0.94, "density_g_per_cm3": 13.45, "volume_Å3_per_atom": 15.49, "magnetic_order": "none", "formation_energy_with_spin_orbit_eV_per_atom": -0.907, "band_gap_with_spin_orbit_eV": 0.0, "states_at_fermi_level_with_spin_orbit_per_eV_per_atom": 0.39, "dimensions_of_bonding": 3, "is_polar": false, "nearest_neighbours_Å": {"Pt–Ga": 2.74, "Sc–Ir": 2.74}, "neighbours": {"Sc": "4 Ir at 2.74 Å, 4 Pt at 2.75 Å and 4 Ga at 2.93 Å [cuboctahedron]", "Ir": "4 Sc at 2.74 Å, 4 Ga at 2.75 Å and 4 Pt at 2.93 Å [cuboctahedron]", "Pt": "4 Ga at 2.74 Å, 4 Sc at 2.75 Å and 4 Ir at 2.93 Å [cuboctahedron]", "Ga": "4 Pt at 2.74 Å, 4 Ir at 2.75 Å and 4 Sc at 2.93 Å [cuboctahedron]"}, "shortest_distances_of_other_pairs_Å": {"Sc–Sc": 3.61, "Ir–Ir": 3.61, "Pt–Pt": 3.61, "Ga–Ga": 3.61}, "lowest_mixture_of_other_formulas": [{"formula": "ScIr2Ga", "space_group": "Fm-3m", "share_of_atoms": 0.455, "formation_energy_eV_per_atom": -0.872, "structure_is_from": "the Materials Project"}, {"formula": "Sc4IrPt6Ga6", "space_group": "Im-3m", "share_of_atoms": 0.386, "formation_energy_eV_per_atom": -1.066, "structure_is_from": "our own calculations"}, {"formula": "ScPt3", "space_group": "Pm-3m", "share_of_atoms": 0.091, "formation_energy_eV_per_atom": -1.119, "structure_is_from": "the Materials Project"}, {"formula": "ScPt2", "space_group": "I4_1/amd", "share_of_atoms": 0.068, "formation_energy_eV_per_atom": -1.218, "structure_is_from": "Alexandria"}], "energy_above_that_mixture_meV_per_atom": 61}, "structure": {"cell": {"a": 3.613, "b": 4.128, "c": 4.155}, "sites": [["Sc", "1a", 0, 0, 0], ["Ir", "1f", 0.5, 0.5, 0], ["Pt", "1d", 0.5, 0, 0.5], ["Ga", "1g", 0, 0.5, 0.5]], "relaxed_in": "r²SCAN", "before_relaxation": {"source": "a calculated one from the Alexandria database", "space_group": "Pmmm", "cell": {"a": 3.655, "b": 4.162, "c": 4.175}, "sites": [["Sc", "1a", 0, 0, 0], ["Ir", "1f", 0.5, 0.5, 0], ["Pt", "1d", 0.5, 0, 0.5], ["Ga", "1g", 0, 0.5, 0.5]]}}, "notes_on_the_results": {"notes": ["No lower state came from starting with parallel spins."]}, "run_times": {"relaxation_and_ground_state": ["The learned potential PET-MAD, first guess at the structure, which DFT may not use (4 atoms): 15 s on 4 vCPUs (AMD EPYC).", "Our DFT code, r²SCAN single point, 4 runs (4 atoms): from 7 s (160 k-points, spin-polarised) to 10 s (490 k-points, spin-polarised, light settings) on 4 vCPUs (AMD EPYC), summing to 32 s.", "Our DFT code, r²SCAN relaxation (4 atoms, 588 k-points, 5 steps): 11 s on 4 vCPUs (AMD EPYC).", "Our DFT code, r²SCAN relaxation (4 atoms, 3,168 k-points, 5 steps): 15 s on 16 vCPUs (AMD EPYC).", "Our DFT code, r²SCAN single point with band energies (4 atoms, 672 k-points, bands at 534 k-points): 12 s on 4 vCPUs (AMD EPYC).", "Our DFT code, r²SCAN single point with density of states (4 atoms, 2,304 k-points): 21 s on 4 vCPUs (AMD EPYC).", "Our DFT code, r²SCAN+SOC single point with density of states (4 atoms, 2,304 k-points): 21 s on 16 vCPUs (AMD EPYC).", "Together these used 16 vCPU-minutes."]}}